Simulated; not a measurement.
{"formula": "Fe3Ni4Pd", "space_group": "Pmma", "property": "Bader charges", "method": {"name": "r²SCAN, with Bader's analysis of the density", "program": "our DFT code", "known_error": "In our tests on over 100 crystals, our DFT code's and VASP's mean charges of an element differed by 0.01 e in the median, and by about 0.3 e at most, in perchlorates, where our DFT code's match a calculation with all the electrons."}, "notes": ["Sites are numbered by element in the order of the structure's list, and are given only where an element's atoms differ by 0.05 e or more.", "A Bader charge is not an oxidation state: in a salt it's usually smaller, and in an alloy it also counts how the atoms share the space.", "Our own script averages the atoms' charges, and gives any maximum of the density on a bond between two like atoms of a non-metal or metalloid to those atoms.", "Electrons between the atoms, as in an electride, count as an atom's unless the density has a maximum there.", "The remaining notes are on the crystal's structure and ground state.", "r²SCAN puts the magnetic metals Cr, Fe and Co too low in energy beside many of their compounds, so one that has been made can seem unstable, most of all where that element is among its competing phases.", "r²SCAN can give a metal moments that are too large, or that the real one lacks, and can choose the wrong order."], "values": {"mean_charges_e": {"Fe": 0.42, "Ni": -0.18, "Pd": -0.53}, "charges_of_unlike_sites_e": {"Fe1": 0.46, "Fe2": 0.34, "Fe3": 0.47}, "mean_basin_volumes_Å3": {"Fe": 10.7, "Ni": 11.5, "Pd": 14.9}}, "structure": {"cell": {"a": 8.28, "b": 5.124, "c": 4.389}, "sites": [["Fe", "2a", 0, 0, 0], ["Fe", "2e", 0.25, 0, 0.3359], ["Fe", "2f", 0.25, 0.5, 0.3433], ["Ni", "4h", 0, 0.2413, 0.5], ["Ni", "4k", 0.25, 0.249, 0.8285], ["Pd", "2b", 0, 0.5, 0]], "relaxed_in": "r²SCAN", "starting_structure": "a calculated one from the Alexandria database"}, "ground_state": {"method": "r²SCAN", "program": "our DFT code", "energy_above_hull_meV_per_atom": 57, "magnetic_order": "ferromagnetic"}, "run_times": {"this_property": ["Our DFT code, r²SCAN single point with Bader charges (16 atoms, 448 k-points, spin-polarised): 93 s on 16 vCPUs (Intel Xeon)."]}}